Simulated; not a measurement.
{"formula": "Ba2Cu2FeO6", "space_group": "C2/m", "property": "Bader charges", "method": {"name": "r²SCAN+U (U = 3 eV on Cu and 2.5 eV on Fe), with Bader's analysis of the density", "program": "our DFT code", "known_error": "In our tests on over 100 crystals, our DFT code's and VASP's mean charges of an element differed by 0.01 e in the median, and by about 0.3 e at most, in perchlorates, where our DFT code's match a calculation with all the electrons."}, "notes": ["A Bader charge is not an oxidation state: in a salt it's usually smaller, and in an alloy it also counts how the atoms share the space.", "Our own script averages the atoms' charges, and gives any maximum of the density on a bond between two like atoms of a non-metal or metalloid to those atoms.", "Electrons between the atoms, as in an electride, count as an atom's unless the density has a maximum there.", "The remaining notes are on the crystal's structure and ground state.", "r²SCAN+U can choose the wrong magnetic order, or give one to a crystal that really has none.", "With a U, an order of the d orbitals can distort a crystal far more than it really does."], "caution": "The crystal's structure or ground state is in some doubt; see the notes after the results.", "structure": {"cell": {"a": 10.198, "b": 5.725, "c": 6.695, "beta": 128.44}, "sites": [["Ba", "4i", 0.236, 0, 0.6752], ["Cu", "4i", 0.4047, 0, 0.249], ["Fe", "2a", 0, 0, 0], ["O", "4i", 0.2407, 0, 0.2824], ["O", "8j", 0.0165, 0.2374, 0.8007]], "relaxed_in": "r²SCAN+U (U = 3 eV on Cu and 2.5 eV on Fe)", "starting_structure": "a calculated one from the Alexandria database"}, "values": {"mean_charges_e": {"Ba": 1.58, "Cu": 0.98, "Fe": 1.96, "O": -1.18}, "mean_basin_volumes_Å3": {"Ba": 22.5, "Cu": 11.2, "Fe": 7.1, "O": 13.1}}, "ground_state": {"method": "r²SCAN+U", "program": "our DFT code", "energy_above_hull_meV_per_atom": 148, "magnetic_order": "ferrimagnetic"}, "notes_on_the_results": {"notes": ["The remaining notes are on the crystal's structure and ground state.", "The crystal's relaxation began in space group R-3m with 11 atoms in the primitive cell, and didn't keep that symmetry.", "The crystal comes out as a metal with its U, which suits insulators: a U favours moments, and an order of charges or orbitals that would open a gap can be missed."]}, "run_times": {"this_property": ["Our DFT code, r²SCAN+U single point with Bader charges (11 atoms, 600 k-points, spin-polarised): 47 s on 16 vCPUs (AMD EPYC)."]}}